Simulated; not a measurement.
{"material": "amorphous Si₇₉C₂₁ at 2.390 g/cm³", "family": "covalent amorphous films", "design": {"base": "Si", "second": "C", "second_percent": 21, "third": null, "third_percent": 0, "fourth": null, "fourth_percent": 0, "packing": 99}, "nominal_atomic_percent": {"C": 21.0, "Si": 79.0}, "method": "One cell of this glass, which learned potentials quenched from the melt and DFT then relaxed. One cell's values scatter about the glass's. Springs hindered gas molecules from forming while it was hot, and where there is Si they also hinder any O from bonding to C or H. The density is an input. So fast a quench leaves far more dangling bonds than a real film has, and the composition may really crystallise or unmix. VASP then calculated the cells in r²SCAN+rVV10 at one k-point, without spin. A cell counts as relaxed if no force is over 0.15 eV/Å. A learned potential proposes how the ions follow a strain or a field, and directions in which it slides are pinned. That can leave one cell's modulus a fifth too high. The moduli are Voigt's averages, an upper bound. Neighbours are counted within 0.4 Å of the sum of their covalent radii but not across four-membered rings, and their means are over the atoms other than hydrogen. The mean bond length averages each kind of bond's median, and leaves out bonds to hydrogen. The formation energy is from the elements' crystals and molecules, whose runs had their own cutoff and k-meshes, with no correction. The electrons' responses are plain r²SCAN's. The spectrum is of independent electrons on a finer mesh, with the empty bands raised by HSE06's shift. The index is at 633 nm, from ε∞ in a finite field, with that spectrum's dispersion. A defect's absorption can pull a cell's index below √ε∞.", "check_against_measurements": {"summary": "Against measurements on deposited films, at their measured densities, this method's mean error, and its root-mean-square error in a change, were: Young's modulus 15% high and 31% (9 cases, and 4 with no value); index 31% high and 76% (10 cases, and 7 with no value); dielectric constant κ 4% low and 23% (13 cases, and 1 with no value). Over amorphous materials of all sorts, they were 1% high and 2% for 50 bond lengths, and 1% high and 13% for 53 coordination numbers. The index did no better than predicting no change. No formation energy or thermal conductivity was compared.", "properties": {"Young's modulus": {"bar": "missed, with an error in a change of 31%, against a bar of 22% and 143% for predicting no change", "least_change_taken_as_resolved": "37%"}, "dielectric constant κ": {"bar": "missed, with an error in a change of 23%, against a bar of 15% and 40% for predicting no change", "least_change_taken_as_resolved": "27%"}, "mean bond length": {"bar": "missed, with an error in a change of 2.7% among films, against a bar of 2% and 22% for predicting no change", "least_change_taken_as_resolved": "4%"}, "mean coordination number": {"bar": "missed, with an error in a change of 13% (15% among films), against a bar of 10% and 69% for predicting no change", "least_change_taken_as_resolved": "17%"}}, "failed": {"refractive index": "an error in a change of 76%, against a bar of 3.5% and 18% for predicting no change"}}, "atoms_in_the_cell": {"C": 21, "Si": 79}, "density_g_per_cm3": 2.39, "youngs_modulus_gpa": 134.264, "mean_coordination": 3.94, "mean_bond_length_angstrom": 2.205, "formation_energy_ev_per_atom": 0.282, "pressure_gpa": -4.501, "bulk_modulus_gpa": 74.055, "shear_modulus_gpa": 56.045, "hse06_gap_between_levels_at_gamma_ev": 0.29, "failures": ["It gave no response to a field. Its gap in r²SCAN is under 0.25 eV, which is too narrow for a finite field."], "structure_from_the_learned_potential": {"cubic_cell_side_angstrom": 11.974, "positions_angstrom": {"C": [[4.861, 9.428, 4.785], [6.205, 6.532, 11.693], [3.359, 6.484, 1.131], [0.137, 6.36, 8.846], [4.071, 6.462, 5.269], [3.277, 7.162, 10.421], [11.026, 8.329, 11.015], [6.379, 7.632, 6.823], [3.57, 8.516, 7.585], [0.406, 6.135, 0.577], [1.841, 5.4, 3.469], [9.838, 8.625, 8.392], [2.385, 8.935, 0.393], [2.276, 10.656, 5.786], [0.464, 9.458, 8.102], [5.159, 8.998, 1.794], [1.318, 7.436, 6.027], [0.294, 4.639, 6.114], [2.307, 3.627, 0.821], [2.355, 8.458, 3.42], [2.771, 5.402, 7.833]], "Si": [[0.267, 4.703, 9.664], [4.355, 6.075, 11.56], [1.879, 9.038, 6.924], [2.429, 6.928, 4.539], [1.059, 6.011, 7.277], [2.431, 3.938, 8.995], [10.646, 3.405, 1.281], [5.485, 11.215, 5.248], [8.869, 3.024, 3.65], [10.944, 11.849, 10.505], [10.752, 11.412, 5.744], [3.651, 6.896, 8.621], [3.682, 11.679, 6.673], [7.088, 5.482, 1.069], [3.11, 1.688, 8.157], [11.346, 3.17, 6.858], [3.068, 4.918, 2.063], [0.576, 4.317, 0.103], [8.863, 5.102, 6.783], [10.812, 9.368, 7.043], [4.686, 8.04, 6.115], [5.395, 2.713, 10.875], [5.842, 8.45, 3.438], [5.512, 2.424, 8.581], [10.716, 1.78, 2.981], [0.755, 1.236, 7.44], [1.95, 7.14, 11.925], [6.377, 0.028, 3.239], [1.539, 10.54, 0.872], [8.555, 3.727, 0.176], [7.595, 11.011, 6.232], [10.28, 9.812, 11.747], [6.457, 11.64, 11.347], [8.259, 10.664, 3.916], [10.358, 11.466, 3.377], [7.852, 9.71, 11.439], [3.672, 4.865, 6.255], [0.99, 1.95, 3.815], [11.446, 10.03, 1.874], [3.113, 10.021, 4.2], [6.812, 9.279, 7.649], [1.026, 0.099, 5.46], [0.402, 8.347, 3.194], [5.878, 4.179, 7.03], [9.449, 1.419, 9.232], [8.955, 6.788, 1.928], [9.095, 2.903, 5.944], [7.466, 6.747, 5.556], [3.384, 8.233, 1.827], [4.383, 10.932, 10.252], [4.61, 10.028, 8.133], [7.317, 6.558, 10.078], [1.638, 4.108, 4.861], [10.143, 3.793, 8.865], [8.282, 8.681, 9.315], [3.452, 3.853, 11.229], [10.134, 5.092, 3.089], [3.784, 8.875, 11.08], [5.953, 6.292, 8.156], [3.115, 11.677, 2.213], [0.563, 11.186, 8.875], [9.1, 0.748, 6.925], [5.958, 8.383, 0.167], [6.775, 2.336, 2.668], [9.235, 5.241, 10.527], [1.948, 1.834, 1.582], [11.422, 8.062, 9.227], [5.464, 4.419, 2.588], [5.221, 10.931, 1.513], [7.031, 1.906, 0.3], [0.982, 0.563, 11.698], [8.176, 8.29, 3.71], [5.573, 6.156, 4.172], [0.326, 6.105, 2.493], [7.156, 0.82, 9.245], [10.667, 6.807, 11.936], [2.483, 0.25, 9.919], [10.759, 5.582, 5.409], [11.562, 7.824, 5.36]]}}, "structure_relaxed_by_dft": {"cubic_cell_side_angstrom": 11.974, "positions_angstrom": {"C": [[4.872, 9.429, 4.776], [6.193, 6.497, 11.668], [3.349, 6.471, 1.115], [0.14, 6.376, 8.851], [4.081, 6.462, 5.273], [3.248, 7.167, 10.415], [11.082, 8.363, 11.079], [6.376, 7.639, 6.838], [3.58, 8.526, 7.588], [0.388, 6.116, 0.601], [1.846, 5.398, 3.474], [9.857, 8.669, 8.461], [2.381, 8.929, 0.396], [2.278, 10.645, 5.768], [0.492, 9.439, 8.137], [5.161, 8.957, 1.804], [1.331, 7.445, 6.024], [0.298, 4.632, 6.106], [2.29, 3.622, 0.784], [2.353, 8.449, 3.409], [2.76, 5.409, 7.824]], "Si": [[0.22, 4.704, 9.647], [4.33, 6.076, 11.532], [1.891, 9.034, 6.938], [2.445, 6.933, 4.536], [1.067, 6.03, 7.275], [2.376, 3.908, 8.919], [10.612, 3.349, 1.266], [5.508, 11.223, 5.228], [8.867, 3.007, 3.653], [10.926, 11.886, 10.505], [10.746, 11.532, 6.003], [3.651, 6.889, 8.618], [3.704, 11.717, 6.652], [7.073, 5.461, 1.057], [3.337, 1.699, 8.2], [11.301, 3.202, 6.871], [3.063, 4.91, 2.048], [0.531, 4.306, 0.098], [8.911, 5.115, 6.726], [10.814, 9.38, 7.096], [4.689, 8.049, 6.118], [5.354, 2.763, 10.782], [5.862, 8.446, 3.446], [5.656, 2.388, 8.527], [10.752, 1.786, 3.022], [0.336, 1.031, 7.282], [1.917, 7.146, 11.932], [6.497, 11.965, 3.246], [1.564, 10.539, 0.883], [8.517, 3.689, 0.16], [7.584, 10.981, 6.244], [10.269, 9.851, 11.782], [6.391, 11.587, 11.413], [8.391, 10.634, 3.992], [10.54, 11.49, 3.559], [7.838, 9.705, 11.457], [3.683, 4.876, 6.266], [1.044, 2.021, 3.76], [11.468, 10.062, 1.91], [3.129, 10.002, 4.183], [6.828, 9.284, 7.683], [1.175, 0.165, 5.371], [0.393, 8.344, 3.195], [5.883, 4.17, 6.917], [9.366, 1.474, 9.281], [8.937, 6.773, 1.922], [9.012, 2.932, 5.954], [7.463, 6.763, 5.579], [3.384, 8.217, 1.822], [4.352, 10.931, 10.242], [4.626, 10.049, 8.122], [7.324, 6.548, 10.065], [1.689, 4.112, 4.881], [10.007, 3.866, 8.79], [8.276, 8.692, 9.352], [3.39, 3.857, 11.162], [10.124, 5.078, 3.075], [3.79, 8.872, 11.088], [5.96, 6.264, 8.146], [3.152, 11.671, 2.217], [0.56, 11.179, 8.878], [8.951, 0.81, 6.964], [5.945, 8.362, 0.164], [6.762, 2.315, 2.638], [9.26, 5.251, 10.57], [1.976, 1.828, 1.532], [11.43, 8.093, 9.271], [5.454, 4.414, 2.584], [5.272, 10.91, 1.559], [6.927, 1.911, 0.269], [0.991, 0.547, 11.683], [8.192, 8.269, 3.721], [5.582, 6.148, 4.174], [0.326, 6.084, 2.516], [7.182, 0.635, 9.09], [10.66, 6.83, 11.964], [2.474, 0.266, 9.872], [10.79, 5.622, 5.393], [11.569, 7.867, 5.362]]}}, "run_times": ["melt and quenches on learned NEPs in LAMMPS, and an anneal on PET-MAD-S 1.6, 6 runs (100 atoms): 3,380 to 8,695 s each on 4 vCPUs (AMD EPYC).", "r²SCAN+rVV10 relaxation in VASP, 6 runs (100 atoms): 444 to 670 s each on 16 vCPUs (AMD EPYC, Intel Xeon).", "r²SCAN response to a field in VASP, with no result, 3 runs: 85 to 135 s each on 16 vCPUs (AMD EPYC).", "r²SCAN+rVV10 elastic constants in VASP, 6 runs (100 atoms): 587 to 1,336 s each on 16 vCPUs (AMD EPYC, Intel Xeon).", "HSE06 levels in VASP, 4 runs (100 atoms): 150 to 177 s each on 16 vCPUs (AMD EPYC).", "r²SCAN optical spectrum in VASP, 4 runs (100 atoms): 407 to 1,300 s each on 16 vCPUs (AMD EPYC).", "r²SCAN response to a field in VASP (100 atoms): 2,053 s on 16 vCPUs (Intel Xeon).", "r²SCAN+rVV10 force constants in VASP (100 atoms): 969 s on 16 vCPUs (Intel Xeon)."]}